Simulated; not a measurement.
{"formula": "Ti4FeCu", "space_group": "P4/mmm", "property": "relaxed structure and formation energy", "method": {"name": "r²SCAN", "program": "dft", "known_error": "On alloys and other crystals with few anions or none in our tests, it missed measured formation enthalpies by 0.05 eV per atom and volumes by 1.5% on average. Its competing phases and elements may have used any of our builds. Put on one zero, their energies agreed within 0.13 meV per atom in nine of ten, but about one magnetic run in fifty ended in another state."}, "notes": ["A learned potential took the relaxation's first steps, and DFT finished it. No distortion of lower symmetry was looked for, except any that an order of spins or orbitals brings, so the crystal may be unstable against one.", "The hull is built from a list of measured and predicted phases of these elements, in the same method. Most of those were relaxed by a learned potential and then loosely by DFT, which in a few left the potential's cell as it was.", "In our tests the cohesive energies of 22 transition metals missed by 0.4 eV per atom on average, and a compound carries its elements' errors in proportion.", "The states at the Fermi level are averaged over about 0.1 eV.", "A label such as Ti1 counts that element's sites, in the structure's order.", "The formation energy is relative to ω-Ti (lower in r²SCAN than its usual form), ferromagnetic bcc Fe and fcc Cu.", "Our list of phases has no other structure of this formula, so none was compared.", "r²SCAN puts the magnetic metals Cr, Fe and Co too low in energy beside many of their compounds, so one that has been made can seem unstable, most of all where that element is among its competing phases. In our tests, the formation energies of CoSb, Co₂P, Zr₂Co, HfCo₂, FeGe, FeSi and Cr₃Si lay about 0.1 to 0.2 eV per atom above measured ones, but those of Pt's alloys with Cr or Fe (CrPt₃, FePt, FePt₃ and Fe₃Pt) lay about as far below."], "values": {"formation_energy_eV_per_atom": -0.098, "energy_above_hull_meV_per_atom": 36, "cohesive_energy_eV_per_atom": 4.65, "band_gap_eV": 0.0, "states_at_fermi_level_per_eV_per_atom": 0.57, "unenhanced_sommerfeld_coefficient_mJ_per_K2_per_mol_of_atoms": 1.34, "density_g_per_cm3": 5.87, "volume_Å3_per_atom": 14.64, "magnetic_order": "none", "dimensions_of_bonding": 3, "is_polar": false, "nearest_neighbours_Å": {"Ti–Fe": 2.55, "Ti–Cu": 2.7}, "neighbours": {"Ti1": "4 Cu at 2.70 Å, 9 Ti (4 at 2.81, 4 at 2.94 and 1 at 3.45 Å) and 1 Fe at 3.36 Å", "Ti2": "4 Fe at 2.55 Å and 9 Ti (4 at 2.81 and 5 at 2.94 Å)", "Fe": "8 Ti at 2.55 Å and 4 Fe at 2.94 Å", "Cu": "8 Ti at 2.70 Å and 4 Cu at 2.94 Å [cuboctahedron]"}, "lowest_mixture_of_other_formulas": [{"formula": "Ti2Cu", "space_group": "I4/mmm", "share_of_atoms": 0.5, "formation_energy_eV_per_atom": -0.117, "structure_is_from": "the Materials Project"}, {"formula": "TiFe", "space_group": "Pm-3m", "share_of_atoms": 0.333, "formation_energy_eV_per_atom": -0.228, "structure_is_from": "the Materials Project"}, {"formula": "Ti", "share_of_atoms": 0.167}], "energy_above_that_mixture_meV_per_atom": 36}, "structure": {"cell": {"a": 2.941, "c": 10.161}, "sites": [["Ti", "2g", 0, 0, 0.3303], ["Ti", "2h", 0.5, 0.5, 0.1447], ["Fe", "1a", 0, 0, 0], ["Cu", "1d", 0.5, 0.5, 0.5]], "relaxed_in": "r²SCAN", "before_relaxation": {"source": "a calculated one from the Open Quantum Materials Database", "space_group": "P4/mmm", "cell": {"a": 2.943, "c": 10.117}, "sites": [["Ti", "2g", 0, 0, 0.3295], ["Ti", "2h", 0.5, 0.5, 0.1456], ["Fe", "1a", 0, 0, 0], ["Cu", "1d", 0.5, 0.5, 0.5]]}}, "notes_on_the_results": {"notes": ["The relaxed crystal is itself among the listed phases, one from OQMD.", "No lower state came from starting with parallel or opposed spins."]}, "run_times": {"relaxation_and_ground_state": ["The learned potential PET-OMat, first guess at the structure, which DFT may not use (6 atoms): 15 s on 4 vCPUs (AMD EPYC).", "r²SCAN single point, 12 runs: from 7 s (6 atoms, 484 k-points, light settings) to 34 s (12 atoms, 256 k-points, spin-polarised, light settings) on 4 vCPUs (AMD EPYC), summing to 3.9 min.", "r²SCAN single point, 4 runs (spin-polarised, light settings): from 16 s (12 atoms, 256 k-points) to 62 s (24 atoms, 128 k-points) on 16 vCPUs (AMD EPYC), summing to 2.2 min.", "r²SCAN relaxation (6 atoms, 486 k-points, 6 steps): 14 s on 4 vCPUs (AMD EPYC).", "r²SCAN relaxation, 7 runs: from 9 s (6 atoms, 972 k-points, 4 steps) to 38 s (12 atoms, 192 k-points, spin-polarised, 7 steps) on 16 vCPUs (AMD EPYC), summing to 3.0 min.", "r²SCAN single point, 3 runs (6 atoms, spin-polarised, light settings): from 29 s (484 k-points) to 32 s (512 k-points) on 4 vCPUs (AMD EPYC), summing to 91 s.", "r²SCAN single point with band energies (6 atoms, 484 k-points, bands at 241 k-points): 13 s on 4 vCPUs (AMD EPYC).", "Together these used 1.8 vCPU-hours."]}}